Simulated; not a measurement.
{"formula": "Mn11Pd21", "space_group": "P4/mmm", "property": "electric field gradients and quadrupole couplings", "method": {"name": "r²SCAN", "program": "our DFT code", "known_error": "In our tests on 74 crystals, none a known magnet or with a U, 83 quadrupole couplings lay typically 10% from the measured ones, but small ones can be far off, and in four salts with nearly degenerate d orbitals Fe's Mössbauer splittings were mostly 1.6 to 3 times too large."}, "notes": ["The gradients are for atoms at rest. Vzz is the tensor's principal value of largest size. A coupling is the size of eQVzz/h, for the isotope's tabulated quadrupole moment Q (Stone, IAEA, INDC(NDS)-0833, 2021). A site's number counts its element's sites in the structure's order.", "The gradients are those of the magnetic state, whose order, uneven filling of the orbitals or slight distortion can give a site a gradient or an asymmetry that the structure's symmetry forbids. Where it makes a site's atoms differ, the largest is given. An NQR line leaves out the hyperfine field of that order, which would split it.", "The remaining notes are on the crystal's structure and ground state.", "r²SCAN can give a metal moments that are too large, or that the real one lacks, and can choose the wrong order.", "r²SCAN's large moments on Mn made several metals' volumes over 5% too large in our tests."], "caution": "Some of these results are doubtful; see the notes after them.", "values": {"sites": {"Mn1": {"Vzz_1e21_V_per_m2": -1.64, "asymmetry": 0.0, "Vzz_axis": "along c", "isotope": "55Mn", "quadrupole_coupling_size_MHz": 13.1, "highest_NQR_line_MHz": 3.93}, "Mn2": {"Vzz_1e21_V_per_m2": 2.23, "asymmetry": 0.38, "Vzz_axis": "at right angles to c", "isotope": "55Mn", "quadrupole_coupling_size_MHz": 17.8, "highest_NQR_line_MHz": 5.19}, "Mn3": {"Vzz_1e21_V_per_m2": 0.7, "asymmetry": 0.54, "Vzz_axis": "at right angles to c (along its bonds to Mn and Pd)", "isotope": "55Mn", "quadrupole_coupling_size_MHz": 5.61, "highest_NQR_line_MHz": 1.6}, "Mn4": {"Vzz_1e21_V_per_m2": 1.58, "asymmetry": 0.25, "Vzz_axis": "at right angles to c (towards a neighbouring Mn)", "isotope": "55Mn", "quadrupole_coupling_size_MHz": 12.6, "highest_NQR_line_MHz": 3.74}, "Pd1": {"Vzz_1e21_V_per_m2": -2.88, "asymmetry": 0.0, "isotope": "105Pd", "quadrupole_coupling_size_MHz": 46.0, "highest_NQR_line_MHz": 13.8}, "Pd2": {"Vzz_1e21_V_per_m2": -3.04, "asymmetry": 0.0, "isotope": "105Pd", "quadrupole_coupling_size_MHz": 48.4, "highest_NQR_line_MHz": 14.5}, "Pd3": {"Vzz_1e21_V_per_m2": -1.16, "asymmetry": 0.0, "isotope": "105Pd", "quadrupole_coupling_size_MHz": 18.5, "highest_NQR_line_MHz": 5.54}, "Pd4": {"Vzz_1e21_V_per_m2": -3.42, "asymmetry": 0.64, "isotope": "105Pd", "quadrupole_coupling_size_MHz": 54.5, "highest_NQR_line_MHz": 15.3}, "Pd5": {"Vzz_1e21_V_per_m2": 5.67, "asymmetry": 0.61, "isotope": "105Pd", "quadrupole_coupling_size_MHz": 90.5, "highest_NQR_line_MHz": 25.6}, "Pd6": {"Vzz_1e21_V_per_m2": -3.81, "asymmetry": 0.75, "isotope": "105Pd", "quadrupole_coupling_size_MHz": 60.9, "highest_NQR_line_MHz": 16.8}}}, "structure": {"cell": {"a": 7.974, "c": 7.47}, "sites": [["Mn", "1a", 0, 0, 0], ["Mn", "2e", 0, 0.5, 0.5], ["Mn", "4j", 0.2572, 0.2572, 0], ["Mn", "4k", 0.2473, 0.2473, 0.5], ["Pd", "1b", 0, 0, 0.5], ["Pd", "1c", 0.5, 0.5, 0], ["Pd", "1d", 0.5, 0.5, 0.5], ["Pd", "2f", 0, 0.5, 0], ["Pd", "8s", 0.249, 0, 0.247], ["Pd", "8t", 0.2469, 0.5, 0.258]], "relaxed_in": "r²SCAN", "starting_structure": "a calculated one from the Materials Project"}, "ground_state": {"method": "r²SCAN", "program": "our DFT code", "energy_above_hull_meV_per_atom": 22, "magnetic_order": "ferrimagnetic"}, "notes_on_the_results": {"notes": ["At Mn3, a coarser mesh of k-points changes the gradient by 8%.", "By Löwdin's projections, Mn1's d orbitals hold 5.39 electrons, and dxy + dx²−y² − (dxz + dyz)/2 − dz² is −0.02, with z along the axis of Vzz; Mn2's d orbitals hold 5.40 electrons, and dxy + dx²−y² − (dxz + dyz)/2 − dz² is +0.03, with z along the axis of Vzz; Mn4's d orbitals hold 5.44 electrons, and dxy + dx²−y² − (dxz + dyz)/2 − dz² is +0.01, with z along the axis of Vzz. These counts move charge from anions to cations, so they compare only between sites with like neighbours, and to about 0.03 electron. A positive imbalance makes Vzz more positive, but uneven p orbitals, which aren't counted, often outweigh it.", "The gradient at Pd1, Pd2, Pd3, Pd4, Pd5 and Pd6 is what is left of large parts that cancel. In our repeats of gradients over 0.3 × 10²¹ V/m² that passed our other checks, our DFT code's and VASP's sizes differed by over a quarter at 3 of 36 sites of Pd and 12 of 55 of Pt.", "At Pd1, Pd2, Pd3, Pd4, Pd5 and Pd6, a coarser mesh of k-points may change the gradient by up to a quarter, or by 0.04 × 10²¹ V/m² where it is small."]}, "run_times": {"this_property": ["Our DFT code, r²SCAN single point with electric field gradients, 2 runs (32 atoms, spin-polarised): 64 s (108 k-points) and 2.4 min (250 k-points) on 16 vCPUs (AMD EPYC).", "Our DFT code, r²SCAN single point (32 atoms, 200 k-points, spin-polarised): 2.5 min on 16 vCPUs (AMD EPYC).", "Together these used 95 vCPU-minutes."]}}